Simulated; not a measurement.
{"material": "amorphous La₆₆Zr₃₄ oxide", "nominal_atomic_percent": {"La": 24.72, "O": 62.55, "Zr": 12.73}, "how_its_cells_were_made": "The learned potential PET-MAD-S 1.6 cooled 6 melts of about 98 atoms (starting temperature 4000 to 4400 K) at 89 to 800 K/ps, with its pressure corrected to DFT's, to 45% of their starting temperature, and then to 300 K in a few ps. VASP, in r²SCAN+rVV10 without spin, then relaxed each glass's atoms and volume at 0 K. Springs kept the hot anions from pairing. So fast a quench leaves more disorder than a real glass has, and the composition may really crystallise or unmix.", "cell": "Number 3 of 6. One cell's values scatter about the glass's.", "atoms_in_the_cell": {"La": 24, "O": 60, "Zr": 12}, "structure": {"method": "A learned potential's quench, last relaxed in r²SCAN+rVV10 by our DFT code.", "cubic_cell_side_angstrom": 11.66, "positions_angstrom": {"La": [[1.59, 4.36, 8.42], [9.67, 4.71, 5.52], [9.81, 10.1, 8.04], [5.19, 5.16, 9.06], [11.13, 9.02, 11.47], [3.63, 7.7, 6.4], [1.51, 10.57, 5.22], [7.68, 10.2, 1.13], [1.29, 7.35, 2.66], [6.16, 8.66, 9.58], [2.72, 7.35, 11.03], [10.87, 1.07, 10.61], [11.41, 4.93, 11.65], [1.85, 10.83, 8.76], [3.38, 2.7, 5.61], [3.83, 4.21, 0.9], [8.59, 3.02, 8.62], [1.65, 0.94, 1.64], [5.23, 11.01, 6.33], [8.38, 0.85, 5.2], [3.84, 1.88, 9.27], [9.39, 2.42, 1.91], [5.08, 1.16, 2.87], [9.09, 6.91, 2.48]], "O": [[8.62, 1.86, 11.43], [3.71, 7.71, 2.16], [5.09, 11.23, 9.55], [5.15, 8.94, 5.09], [7.89, 10.28, 10.45], [2.58, 0.03, 10.93], [1.94, 5.55, 1.0], [3.31, 4.18, 10.19], [4.87, 6.33, 11.34], [0.03, 9.19, 3.8], [1.42, 8.64, 0.81], [1.08, 3.09, 6.33], [1.43, 1.66, 8.87], [7.52, 7.44, 0.56], [9.19, 0.61, 8.84], [3.65, 1.01, 7.05], [0.87, 6.06, 9.92], [5.4, 3.32, 4.42], [6.04, 9.06, 2.38], [4.57, 7.26, 8.54], [10.98, 6.83, 1.15], [6.44, 1.98, 9.53], [9.62, 9.19, 1.88], [8.56, 3.06, 4.01], [4.48, 2.0, 0.02], [9.78, 2.46, 6.55], [6.53, 4.17, 10.95], [9.37, 5.18, 10.1], [10.83, 5.8, 7.57], [0.08, 8.8, 6.78], [10.24, 8.0, 9.26], [3.62, 11.25, 4.4], [9.05, 7.87, 6.76], [7.97, 5.68, 4.2], [11.56, 2.61, 0.78], [6.77, 2.8, 1.88], [3.83, 3.87, 7.52], [10.68, 6.66, 4.3], [6.36, 0.21, 4.45], [5.8, 5.52, 2.17], [7.06, 10.01, 7.89], [3.05, 9.77, 7.03], [11.21, 11.26, 0.99], [7.28, 6.6, 9.47], [9.67, 10.29, 5.05], [0.15, 11.58, 7.02], [6.17, 0.25, 0.71], [0.43, 0.32, 3.53], [11.3, 10.66, 9.73], [7.06, 0.91, 7.14], [3.09, 2.48, 2.62], [10.9, 2.95, 9.04], [8.93, 4.85, 1.24], [1.88, 6.4, 7.28], [3.71, 11.04, 1.83], [8.18, 4.9, 7.33], [4.79, 9.09, 11.47], [8.94, 0.26, 2.75], [1.5, 8.63, 9.5], [2.57, 8.57, 4.36]], "Zr": [[0.44, 7.36, 8.31], [6.82, 4.22, 3.44], [4.21, 9.44, 3.42], [10.42, 8.4, 5.34], [4.37, 11.08, 11.57], [5.48, 7.36, 1.34], [7.84, 5.61, 11.3], [7.15, 0.05, 9.01], [9.05, 6.5, 8.31], [6.58, 2.17, 11.58], [10.59, 10.73, 2.92], [11.58, 1.87, 7.36]]}}, "density": {"method": "The volume that VASP's r²SCAN+rVV10 gave after the learned potential's quench.", "known_error": "It was 4% from the measured density (root mean square) in 45 oxide glasses and dense films.", "g_per_cm3": 5.64}, "thermal_conductivity": {"method": "Calculated by the harmonic theory of Allen and Feldman, in r²SCAN+rVV10 without spin, by our plane-wave PAW DFT code. That relaxed the cell's atoms again at its volume, to 0.003 eV/Å, and found its force constants by perturbation theory, at 500 eV and Γ. They were interpolated to 4×4×4 wavevectors, with the long-ranged forces of the Born charges. A mode's diffusivity sums its couplings to the others by the heat flux, and we gave that sum's delta function a Gaussian's standard deviation of 0.93 meV, which is four spacings of the lower half of the modes. The modes have Bose–Einstein statistics, and the structure is frozen at every temperature. Anharmonicity, the long free paths of sound waves, any electrons' heat and a film's interfaces are left out.", "known_error": "It usually reads low, and it failed its check on films. For about 55 bulk oxide glasses at room temperature, it gave a median 0.8 of the measured value, and 0.65 to 1.1 for eight in ten. About a quarter of those were measured as diffusivities, which we multiplied by our own heat capacities. For 19 oxide and nitride films the median was 0.8 too, but that range was 0.5 to 1.6, and it predicted the changes between one laboratory's films no better than assuming none. In–Zn and In–Ga–Zn oxides read 0.45 to 0.75, and no oxide of Hf or Zr could be checked. Other temperatures are nearly unchecked, and the cold values can be much lower still, as Si₃N₄'s was at 100 K.", "cautions": ["Some of these results are doubtful; see the notes after them."], "at_300_k_w_per_m_k": 0.691, "along_x_y_and_z_at_300_k_w_per_m_k": [0.642, 0.761, 0.671], "by_temperature_w_per_m_k": {"100 K": 0.388, "150 K": 0.514, "200 K": 0.598, "250 K": 0.654, "300 K": 0.691, "400 K": 0.735, "500 K": 0.758, "600 K": 0.772}, "notes_on_the_results": {"cautions": ["In this cell, the Bragg reflections are near or over our limit for a glass, so there may be some crystalline order."]}}, "dielectric_response": {"method": "Perturbation theory in r²SCAN+rVV10 by our DFT code, on a shifted 2×2×2 mesh, with the ions' part from the harmonic modes at Γ. One soft mode can dominate that part in a cell.", "known_error": "These weren't themselves checked against measurements. In 356 oxide cells both constants were a median 2% above those of a method in VASP, whose static constant erred by about 25% against measured oxides. That one was 1.6 to 1.8 times too high for five of nine films with much La or Zr, and only 0.4 to 0.6 of the four highest measured constants, those of Nb₂O₅, SrTa₂O₆, LaLuO₃ and a bismuth borate.", "electronic_dielectric_constant": 4.11, "static_dielectric_constant": 21.3, "mean_born_charges_e": {"La": 4.06, "O": -2.58, "Zr": 4.76}}, "notes_on_the_results": {"remarks": ["3 of the 6 melts showed Bragg peaks at first, and ended amorphous only when cooled again, faster."]}, "run_times": ["r²SCAN+rVV10 relaxation, perturbation theory with a field and Allen–Feldman sums in our DFT code (96 atoms): 634 s on 16 vCPUs (AMD EPYC)."]}